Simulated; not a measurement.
{"material": "Fm-3m ScSb(100) on P6₃/mmc WB₂(10-12)", "family": "joints between two conductors", "design": {"substrate": "WB2", "film": "ScSb", "fit": 1}, "method": "One abrupt interface between two stoichiometric slabs in vacuum, at 0 K, with the film strained to the substrate. Indices are on the axes of each space group's standard setting. Each crystal was relaxed beforehand in r²SCAN+rVV10 in VASP. The learned potential PET-MAD ranked its faces and endings, and with D3 chose the arrangement, and but for magnetic metals and some other magnets set the film's thinning and inner displacements and each slab's far face, which DFT holds as they are. r²SCAN+rVV10 in our DFT code (PAW, 480 eV, dipole correction) relaxed up to 6 Å on each side of the interface, and the same atoms of each slab alone, for up to three pairs of endings. The values are those of the pair with the highest work of separation less the cost of its two cuts, which is the potential's less what the bare slabs gain in DFT.", "check_against_measurements": {"summary": "The works were compared with published values for 30 pairs. The 6 pairs of solid elements, whose values rest on estimated surface energies, were 0.27 J/m² off (root mean square), but the 24 of a metal on a carbide, nitride or boride, mostly measured as liquid drops and then raised by 28% (the median by which the solid metals' calculated surface energies exceed their liquids' measured surface tensions), were 1.3 J/m² too high on average, and their differences hardly beat predicting none (1.15 against 1.26 J/m²). The work functions of 41 faces, nearly all of elements, were 0.31 eV off, and 0.11 eV too low on average. Works between other compounds, and the distance, are unchecked. About a fifth of the library was added after this comparison: most of its magnets, ordered alloys and semimetals, every crystal of over 24 atoms, and those with Pr, Nd or a noble gas.", "properties": {"work of separation": {"bar": "missed, with an error in a change of 1.18 J/m², against a bar of 0.45 and 1.44 for predicting no change", "least_change_taken_as_resolved": "1.45 J/m²"}, "contact potential": {"bar": "missed, with an error in a change of 0.41 eV, against a bar of 0.30 and 0.82 for predicting no change", "least_change_taken_as_resolved": "0.45 eV"}}}, "warnings": ["Nothing tests how far the two crystals would react in time, or whether this interface could be grown. Other faces, endings or oxygen contents can give very different values."], "substrate": {"formula": "WB2", "space_group": "P6_3/mmc", "lattice_lengths_A": [3.006, 3.006, 13.93], "face": "(10-12)", "cells_in_the_ending": 1, "outer_planes_before_relaxing": "WB, WB₂ at 0.7 Å, WB₃ at 1.2 Å, B₂ at 1.7 Å", "on_the_relaxed_bare_face": "each element's outermost atom lies at a depth of 0.0 Å for B and 0.1 Å for W", "bare_work_function_eV": 4.77}, "film": {"formula": "ScSb", "space_group": "Fm-3m", "lattice_lengths_A": [5.872, 5.872, 5.872], "face": "(100)", "cells_in_the_ending": 1, "outer_planes_before_relaxing": "ScSb, ScSb at 2.9 Å", "on_the_relaxed_bare_face": "each element's outermost atom lies at a depth of 0.0 Å for Sb and 0.3 Å for Sc", "note": "The lattice lengths are the unstrained crystal's, and the bare levels the strained film's.", "bare_work_function_eV": 4.27}, "fit": "5 cells of ScSb(100) on 2 of WB₂(10-12), with [001] along [1-210], in 89.4 Å² and 160 atoms; the film is strained by +2.4% and +1.3% in the plane and −0.5% along its normal", "values": {"work_of_separation_J_per_m2": 2.06, "shortest_distance_across_A": 2.38, "contact_potential_eV": -0.5}, "standard_errors": {}, "definitions": {"work_of_separation_J_per_m2": "The energy to part the interface into two relaxed slabs, with the film still strained.", "shortest_distance_across_A": "The shortest distance between an atom of the substrate and one of the film.", "contact_potential_eV": "The film's work function less the substrate's, on the bare faces that join."}, "search": ["the learned potential PET-MAD, with D3's dispersion, relaxed 32 placings, and has a work of separation of 2.32 J/m² for this one", "WB₂ ends, before relaxing and in one cell of its face, in WB, WB₂ at 0.7 Å, WB₃ at 1.2 Å, B₂ at 1.7 Å", "ScSb ends, before relaxing and in one cell of its face, in ScSb, ScSb at 2.9 Å"], "other_endings": [], "bonding": "shortest distance across 2.38 Å (Sb–B, the film's atom first); contacts within 1.17 times their covalent radii and 0.7 Å of both atoms' shortest: Sb–B 3.4 per nm² at 2.38–2.51 Å, Sc–B 7.8 per nm² at 2.49–2.87 Å, Sb–W 7.8 per nm² at 2.79–2.98 Å, Sc–W 7.8 per nm² at 2.95–3.19 Å", "structure": {"cell_A": [[-6.012, 0.0, 0.0], [-3.006, -14.871, 0.0], [0.0, 0.0, 35.84]], "symbols": "W B B B W B B W B B B W W B B B W B B W B B B W W B B B W B B W B B B W W B B B W B B W B B B W W B B B W B B W B B B W W B B B W B B W B B B W W B B B W B B W B B B W W B B B W B B W B B B W W B B B W B B W B B B W W B B B W B B W B B B W Sc Sb Sc Sb Sc Sb Sc Sb Sc Sb Sc Sb Sc Sb Sc Sb Sc Sb Sc Sb Sc Sb Sc Sb Sc Sb Sc Sb Sc Sb Sc Sb Sc Sb Sc Sb Sc Sb Sc Sb", "substrate_atoms": 120, "positions_from_the_learned_potential_A": [[-3.01, -2.32, 6.79], [-4.51, -0.67, 6.83], [-4.51, -11.24, 7.42], [-3.01, -4.38, 7.66], [-6.01, -9.55, 7.58], [-4.51, -7.83, 7.59], [-6.01, -0.1, 7.26], [-4.51, -13.44, 8.02], [-4.51, -3.64, 7.87], [-6.01, -11.71, 8.06], [-3.0, -7.42, 8.28], [-4.51, -5.71, 8.75], [-4.51, -1.54, 9.05], [-6.01, -14.67, 9.26], [-3.01, -10.45, 9.63], [-4.51, -3.61, 9.84], [-4.51, -8.68, 9.85], [-6.01, -6.92, 10.06], [-4.51, -14.35, 10.09], [-3.01, -12.55, 10.38], [-6.01, -2.72, 10.38], [-4.51, -10.78, 10.63], [-4.51, -6.61, 10.9], [-6.01, -4.81, 11.16], [-3.01, -0.65, 11.48], [-4.51, -13.74, 11.72], [-4.51, -9.56, 12.01], [-3.01, -2.74, 12.24], [-6.01, -7.79, 12.28], [-4.51, -6.0, 12.53], [-6.01, -13.43, 12.53], [-4.51, -11.64, 12.79], [-4.51, -1.82, 12.82], [-6.01, -9.87, 13.05], [-3.01, -5.7, 13.34], [-4.51, -3.91, 13.58], [-4.51, -14.62, 13.89], [-6.01, -12.8, 14.16], [-3.01, -8.66, 14.46], [-4.52, -1.84, 14.65], [-4.5, -6.9, 14.72], [-6.01, -5.1, 14.95], [-4.5, -12.49, 14.98], [-3.01, -10.74, 15.22], [-6.01, -0.94, 15.21], [-4.51, -8.99, 15.51], [-4.5, -4.78, 15.78], [-6.01, -3.02, 15.99], [-3.01, -13.72, 16.31], [-4.51, -11.97, 16.68], [-4.51, -7.77, 16.93], [-3.01, -0.93, 17.0], [-6.01, -5.98, 17.05], [-4.51, -4.27, 17.5], [-6.01, -11.65, 17.47], [-4.49, -9.89, 17.65], [-1.53, -0.07, 17.49], [-6.01, -8.05, 17.83], [-3.01, -3.87, 18.15], [-4.48, -2.11, 18.27], [-6.01, -2.32, 6.79], [-1.5, -0.67, 6.83], [-7.51, -11.24, 7.42], [-6.01, -4.38, 7.66], [-3.0, -9.55, 7.58], [-7.51, -7.83, 7.59], [-3.01, -0.1, 7.26], [-7.51, -13.44, 8.02], [-1.5, -3.64, 7.87], [-3.01, -11.71, 8.06], [-6.01, -7.42, 8.28], [-1.5, -5.71, 8.75], [-1.5, -1.54, 9.05], [-3.01, -14.67, 9.26], [-6.01, -10.45, 9.63], [-1.5, -3.61, 9.84], [-7.51, -8.68, 9.85], [-3.01, -6.92, 10.06], [-7.51, -14.35, 10.09], [-6.01, -12.55, 10.38], [-3.01, -2.72, 10.38], [-7.52, -10.78, 10.63], [-1.5, -6.61, 10.9], [-3.01, -4.81, 11.16], [-6.01, -0.65, 11.48], [-7.51, -13.74, 11.72], [-7.51, -9.56, 12.01], [-6.01, -2.74, 12.24], [-3.01, -7.79, 12.28], [-1.5, -6.0, 12.53], [-3.01, -13.43, 12.53], [-7.51, -11.64, 12.79], [-1.5, -1.82, 12.82], [-3.01, -9.87, 13.05], [-6.01, -5.71, 13.34], [-1.5, -3.91, 13.58], [-7.52, -14.62, 13.89], [-3.01, -12.81, 14.15], [-6.01, -8.66, 14.46], [-1.5, -1.84, 14.65], [-1.51, -6.9, 14.72], [-3.01, -5.11, 14.97], [-7.52, -12.49, 14.98], [-6.01, -10.73, 15.26], [-3.01, -0.93, 15.18], [-7.52, -8.99, 15.51], [-1.51, -4.78, 15.78], [-3.01, -3.01, 15.97], [-6.01, -13.69, 16.28], [-7.51, -11.97, 16.68], [-7.52, -7.77, 16.93], [-6.01, -0.94, 17.05], [-3.01, -6.0, 17.12], [-1.5, -4.27, 17.5], [-3.01, -11.69, 17.45], [-7.53, -9.89, 17.66], [-4.49, -0.08, 17.49], [-3.01, -8.17, 17.79], [-6.01, -3.97, 18.25], [-1.53, -2.12, 18.28], [-3.01, -12.07, 28.77], [-6.01, -12.08, 29.05], [-6.01, -12.08, 26.04], [-3.01, -12.08, 25.96], [-3.01, -12.11, 23.02], [-6.01, -12.07, 22.91], [-6.0, -12.02, 19.92], [-3.0, -11.77, 19.84], [-3.01, -0.18, 28.77], [-6.01, -0.18, 29.05], [-6.01, -0.18, 26.04], [-3.01, -0.18, 25.96], [-3.0, -0.18, 23.06], [-6.01, -0.16, 22.85], [-3.0, -14.68, 19.48], [-3.0, -0.31, 20.09], [-3.01, -6.13, 28.77], [-6.01, -6.13, 29.05], [-6.01, -6.13, 26.04], [-3.01, -6.13, 25.96], [-2.99, -6.16, 23.04], [-6.01, -6.15, 23.04], [-6.07, -6.06, 20.07], [-3.07, -6.12, 20.06], [-6.01, -3.15, 28.77], [-3.01, -3.15, 29.05], [-3.01, -3.16, 26.04], [-6.01, -3.16, 25.96], [-6.02, -3.17, 23.21], [-3.01, -3.18, 23.3], [-3.0, -3.22, 20.59], [-6.01, -3.02, 20.42], [-6.01, -9.1, 28.77], [-3.01, -9.1, 29.05], [-3.01, -9.1, 26.04], [-6.01, -9.1, 25.96], [-6.01, -9.11, 23.07], [-3.01, -9.13, 23.15], [-3.0, -8.96, 20.33], [-6.01, -9.01, 20.02]], "relaxed_positions_A": [[-3.01, -2.32, 6.79], [-4.51, -0.67, 6.83], [-4.51, -11.24, 7.42], [-3.01, -4.38, 7.66], [-6.01, -9.55, 7.58], [-4.51, -7.83, 7.59], [-6.01, -0.1, 7.26], [-4.51, -13.44, 8.02], [-4.51, -3.64, 7.87], [-6.01, -11.71, 8.06], [-3.0, -7.42, 8.28], [-4.51, -5.71, 8.75], [-4.51, -1.54, 9.05], [-6.01, -14.67, 9.26], [-3.01, -10.45, 9.63], [-4.51, -3.61, 9.84], [-4.51, -8.68, 9.85], [-6.01, -6.92, 10.06], [-4.51, -14.35, 10.09], [-3.01, -12.55, 10.38], [-6.01, -2.72, 10.38], [-4.51, -10.78, 10.63], [-4.51, -6.61, 10.9], [-6.01, -4.81, 11.16], [-3.01, -0.65, 11.48], [-4.51, -13.74, 11.72], [-4.51, -9.56, 12.01], [-3.01, -2.74, 12.24], [-6.01, -7.79, 12.28], [-4.51, -6.0, 12.53], [-6.01, -13.43, 12.53], [-4.51, -11.64, 12.79], [-4.51, -1.82, 12.82], [-6.01, -9.87, 13.05], [-3.01, -5.7, 13.34], [-4.51, -3.91, 13.59], [-4.5, -14.61, 13.92], [-6.01, -12.82, 14.17], [-3.01, -8.65, 14.46], [-4.51, -1.83, 14.67], [-4.5, -6.89, 14.73], [-6.01, -5.09, 14.97], [-4.51, -12.5, 15.0], [-3.01, -10.75, 15.2], [-6.01, -0.95, 15.23], [-4.51, -8.97, 15.51], [-4.51, -4.78, 15.78], [-6.01, -3.01, 16.0], [-3.01, -13.69, 16.36], [-4.5, -11.95, 16.71], [-4.51, -7.74, 16.96], [-3.01, -0.91, 17.07], [-6.01, -5.96, 17.09], [-4.51, -4.25, 17.5], [-6.01, -11.6, 17.47], [-4.48, -9.87, 17.63], [-1.51, -0.07, 17.5], [-6.01, -8.04, 17.85], [-3.01, -3.86, 18.18], [-4.49, -2.12, 18.32], [-6.01, -2.32, 6.79], [-1.5, -0.67, 6.83], [-7.51, -11.24, 7.42], [-6.01, -4.38, 7.66], [-3.0, -9.55, 7.58], [-7.51, -7.83, 7.59], [-3.01, -0.1, 7.26], [-7.51, -13.44, 8.02], [-1.5, -3.64, 7.87], [-3.01, -11.71, 8.06], [-6.01, -7.42, 8.28], [-1.5, -5.71, 8.75], [-1.5, -1.54, 9.05], [-3.01, -14.67, 9.26], [-6.01, -10.45, 9.63], [-1.5, -3.61, 9.84], [-7.51, -8.68, 9.85], [-3.01, -6.92, 10.06], [-7.51, -14.35, 10.09], [-6.01, -12.55, 10.38], [-3.01, -2.72, 10.38], [-7.52, -10.78, 10.63], [-1.5, -6.61, 10.9], [-3.01, -4.81, 11.16], [-6.01, -0.65, 11.48], [-7.51, -13.74, 11.72], [-7.51, -9.56, 12.01], [-6.01, -2.74, 12.24], [-3.01, -7.79, 12.28], [-1.5, -6.0, 12.53], [-3.01, -13.43, 12.53], [-7.51, -11.64, 12.79], [-1.5, -1.82, 12.82], [-3.01, -9.87, 13.05], [-6.01, -5.7, 13.35], [-1.5, -3.91, 13.59], [-7.52, -14.61, 13.92], [-3.01, -12.82, 14.16], [-6.01, -8.66, 14.46], [-1.5, -1.83, 14.67], [-1.51, -6.89, 14.73], [-3.01, -5.08, 14.97], [-7.52, -12.5, 15.0], [-6.01, -10.74, 15.25], [-3.01, -0.93, 15.23], [-7.51, -8.97, 15.51], [-1.51, -4.78, 15.78], [-3.01, -3.0, 16.01], [-6.01, -13.67, 16.33], [-7.52, -11.96, 16.71], [-7.51, -7.74, 16.96], [-6.01, -0.94, 17.1], [-3.01, -5.96, 17.12], [-1.51, -4.26, 17.51], [-3.01, -11.63, 17.48], [-7.55, -9.87, 17.64], [-4.5, -0.07, 17.5], [-3.01, -8.18, 17.78], [-6.01, -3.96, 18.24], [-1.53, -2.12, 18.32], [-3.01, -12.13, 28.83], [-6.01, -12.13, 29.11], [-6.01, -12.13, 26.1], [-3.01, -12.13, 26.02], [-3.0, -12.14, 23.08], [-6.01, -12.13, 23.0], [-6.01, -12.07, 19.93], [-3.01, -11.92, 19.97], [-3.01, -0.23, 28.83], [-6.01, -0.23, 29.11], [-6.01, -0.24, 26.1], [-3.01, -0.24, 26.02], [-3.01, -0.22, 23.12], [-6.01, -0.22, 22.97], [-3.01, -14.74, 19.57], [-3.01, -0.35, 20.16], [-3.01, -6.18, 28.83], [-6.01, -6.18, 29.11], [-6.01, -6.19, 26.1], [-3.01, -6.18, 26.02], [-3.0, -6.2, 23.11], [-6.01, -6.19, 23.11], [-6.04, -6.11, 20.14], [-3.03, -6.19, 20.04], [-6.01, -3.21, 28.83], [-3.0, -3.21, 29.11], [-3.0, -3.21, 26.1], [-6.01, -3.21, 26.02], [-6.01, -3.22, 23.26], [-3.01, -3.24, 23.33], [-3.01, -3.26, 20.6], [-6.01, -3.06, 20.45], [-6.01, -9.16, 28.83], [-3.0, -9.16, 29.11], [-3.0, -9.16, 26.1], [-6.01, -9.16, 26.02], [-6.01, -9.17, 23.11], [-3.01, -9.15, 23.19], [-3.0, -9.06, 20.34], [-6.01, -9.05, 20.05]], "largest_force_eV_per_A": 0.078}, "run_times": ["structure search with the learned potential PET-MAD and D3 (160 atoms): 235 s on 16 vCPUs (Intel Xeon).", "r²SCAN+rVV10 relaxation of a slab in our DFT code, 3 runs (40 to 160 atoms): 51 to 613 s each on 16 vCPUs (Intel Xeon).", "r²SCAN+rVV10 single point of a slab in our DFT code, 3 runs (40 to 160 atoms): 49 to 253 s each on 16 vCPUs (Intel Xeon)."]}